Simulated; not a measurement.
{"formula": "Ca3ZrTa3N8", "space_group": "R-3m", "property": "relaxed structure and formation energy", "method": {"name": "r²SCAN", "program": "dft", "known_error": "On compounds other than oxides and halides in our tests, it missed measured formation enthalpies by 0.06 eV per atom and volumes by 1.6% on average. Its competing phases and elements may have used any of our builds. Put on one zero, their energies agreed within 0.13 meV per atom in nine of ten, but about one magnetic run in fifty ended in another state."}, "notes": ["A learned potential took the relaxation's first steps, and DFT finished it. No distortion of lower symmetry was looked for, except any that an order of spins or orbitals brings, so the crystal may be unstable against one.", "The values with spin–orbit coupling rest on a further run, with no atom moved. All the others leave it out.", "The hull is built from a list of measured and predicted phases of these elements, in the same method. Most of those were relaxed by a learned potential and then loosely by DFT, which in a few left the potential's cell as it was.", "In our tests the cohesive energies of 22 transition metals missed by 0.4 eV per atom on average, and a compound carries its elements' errors in proportion.", "The states at the Fermi level are averaged over about 0.1 eV.", "A label such as N1 counts that element's sites, in the structure's order.", "The formation energy is relative to fcc Ca, ω-Zr (lower in r²SCAN than its usual form), bcc Ta and N₂ molecules.", "Our list of phases has no other structure of this formula, so none was compared."], "values": {"formation_energy_eV_per_atom": -1.448, "energy_above_hull_meV_per_atom": 64, "cohesive_energy_eV_per_atom": 6.39, "band_gap_eV": 0.0, "states_at_fermi_level_per_eV_per_atom": 0.15, "unenhanced_sommerfeld_coefficient_mJ_per_K2_per_mol_of_atoms": 0.35, "density_g_per_cm3": 7.43, "volume_Å3_per_atom": 12.92, "magnetic_order": "none", "formation_energy_with_spin_orbit_eV_per_atom": -1.445, "band_gap_with_spin_orbit_eV": 0.0, "states_at_fermi_level_with_spin_orbit_per_eV_per_atom": 0.15, "dimensions_of_bonding": 3, "is_polar": false, "nearest_neighbours_Å": {"Ta–N": 2.12, "Zr–N": 2.18, "Ca–N": 2.43}, "neighbours": {"Ca": "6 N (2 at 2.43 and 4 at 2.50 Å) [CaN₆ octahedron, angles 80 to 100°]", "Zr": "6 N at 2.18 Å and 6 Ta at 3.16 Å [ZrN₆ octahedron, angles 84 to 96°]", "Ta": "6 N (4 at 2.12 and 2 at 2.18 Å), 4 Ta at 3.16 Å and 2 Zr at 3.16 Å [TaN₆ octahedron, angles 85 to 95°]", "N1": "3 Ta at 2.18 Å and 3 Ca at 2.43 Å", "N2": "2 Ta at 2.12 Å, 1 Zr at 2.18 Å and 2 Ca at 2.50 Å"}, "shortest_distances_of_other_pairs_Å": {"Ca–Ca": 3.16, "Ca–Zr": 3.34, "Ca–Ta": 3.34}, "lowest_mixture_of_other_formulas": [{"formula": "CaTa2N4", "space_group": "Cmcm", "share_of_atoms": 0.467, "formation_energy_eV_per_atom": -1.394, "structure_is_from": "OQMD"}, {"formula": "Ca3Zr2TaN6", "space_group": "C2/m", "share_of_atoms": 0.4, "formation_energy_eV_per_atom": -1.672, "structure_is_from": "Alexandria"}, {"formula": "Ca2TaN3", "space_group": "Cmc2_1", "share_of_atoms": 0.1, "formation_energy_eV_per_atom": -1.48, "structure_is_by_analogy": true}, {"formula": "TaN", "space_group": "P-62m", "share_of_atoms": 0.033, "formation_energy_eV_per_atom": -1.359, "structure_is_from": "the Materials Project"}], "energy_above_that_mixture_meV_per_atom": 64}, "structure": {"cell": {"a": 6.319, "c": 16.807}, "sites": [["Ca", "9d", 0.5, 0, 0.5], ["Zr", "3a", 0, 0, 0], ["Ta", "9e", 0.5, 0, 0], ["N", "6c", 0, 0, 0.2623], ["N", "18h", 0.1621, 0.8379, 0.6001]], "relaxed_in": "r²SCAN", "before_relaxation": {"source": "a calculated one from the Alexandria database", "space_group": "R-3m", "cell": {"a": 6.353, "c": 16.916}, "sites": [["Ca", "9d", 0.5, 0, 0.5], ["Zr", "3a", 0, 0, 0], ["Ta", "9e", 0.5, 0, 0], ["N", "6c", 0, 0, 0.2621], ["N", "18h", 0.1617, 0.8383, 0.5995]]}}, "notes_on_the_results": {"notes": ["Through its 6 N, Ca shares edges with 4 Ca, 2 Zr and 4 Ta, and corners with 6 Ta. Through its 6 N, Zr shares edges with 6 Ca and 6 Ta. Through its 6 N, Ta shares edges with 4 Ca, 2 Zr and 4 Ta, and corners with 6 Ca.", "No lower state came from starting with parallel spins."]}, "run_times": {"relaxation_and_ground_state": ["The learned potential PET-MAD, first guess at the structure, which DFT may not use (15 atoms): 21 s on 4 vCPUs (AMD EPYC).", "r²SCAN single point, 5 runs (15 atoms): from 13 s (6×6×6 k-mesh, light settings) to 21 s (448 k-points) on 4 vCPUs (AMD EPYC), summing to 89 s.", "r²SCAN relaxation (15 atoms, 6×6×6 k-mesh, 5 steps): 8 s on 16 vCPUs (AMD EPYC).", "r²SCAN single point with band energies (15 atoms, 320 k-points, bands at 162 k-points): 11 s on 16 vCPUs (AMD EPYC).", "r²SCAN single point with density of states (15 atoms, 100 k-points, 800-point k-mesh for the density of states): 12 s on 16 vCPUs (AMD EPYC).", "r²SCAN+SOC single point with density of states (15 atoms, 100 k-points, 800-point k-mesh for the density of states): 29 s on 16 vCPUs (AMD EPYC).", "Together these used 23 vCPU-minutes."]}}